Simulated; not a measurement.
{"title": "GaCl₃(g) → GaCl₂* + Cl*, at two top atoms that face each other across a trough (bare Al and bare N) on AlN(10-10)", "sort": "dissociative adsorption", "process": "epitaxy on AlN from the vapour, or its doping, pretreatment or contamination", "equation": "GaCl₃(g) → GaCl₂* + Cl*", "surface": "AlN(10-10): the unreconstructed m-plane. It is clean. The site is two top atoms that face each other across a trough (Al and N), which are bare. In the equation, * marks a group on the surface.", "molecules": ["gallium trichloride"], "series": [{"series": "dissociative adsorption, as the reaction changes (crystal: AlN; face: (10-10); cover of the other sites: none; at two top atoms that face each other across a trough (bare Al and bare N))", "what_changes": "the reaction", "here": "GaCl₃(g) → GaCl₂* + Cl*"}, {"series": "dissociative adsorption, as the crystal changes (reaction: GaCl₃(g) → GaCl₂* + Cl*; face: (10-10); cover of the other sites: none; site: two top atoms that face each other across a trough)", "what_changes": "the crystal", "here": "AlN, at two top atoms that face each other across a trough (bare Al and bare N)"}, {"series": "dissociative adsorption, as the site changes (reaction: GaCl₃(g) → GaCl₂* + Cl*; crystal: AlN; face: (10-10); cover of the other sites: none)", "what_changes": "the site", "here": "at two top atoms that face each other across a trough (bare Al and bare N)"}], "method": {"slab": "The slab has 6 atomic layers, and was built at the bulk's r²SCAN+rVV10 lattice constants. Its lowest two layers are held, as is the underside's ending of H. The top's reconstruction and cover were chosen, and weren't tested against others. For this record DFT relaxed all but the 48 held atoms of the slab's 112 (Al₄₈N₄₈H₁₆), in a periodic cell of 12.42 by 9.95 Å at 90° (1.23 nm²) that is 25 Å high.", "dft": "Plane-wave PAW DFT in our DFT code, with a cutoff of 510 eV (around which the plane waves fade out), a 2×2 mesh of k-points shifted from Γ by 0.5 and 0.5 of a step, Gaussian smearing of 0.02 eV and a dipole correction. Each gas is one molecule in a box, at the same cutoff. Structures were converged on r²SCAN+rVV10's own forces, to 0.03 eV/Å unless a doubt says otherwise, by our optimiser, in which a learned potential only chooses the next point. Each energy is then a single point with a search for lower electronic states, magnetic ones included. The values in HSE06-D3(BJ), rev-vdW-DF2, RPBE and ωB97M-V are such single points on r²SCAN+rVV10's structures, and not those methods' own minima or saddles. RPBE has no dispersion term, so can put a state that dispersion binds, as it does a large adsorbed molecule, far too high.", "search": "Paths were searched with the potential PET-MAD (PET-MAD-S 1.6, learned from r²SCAN without spin), with D3(BJ) added. From 2 choices of reacting atoms it relaxed 112 poses with the bonds half made, tried to climb from 18 of them to saddles, and drove the bonds from 10 other starts, and found 11 paths, repeats included. The choices were of these sorts: GaCl₂ goes to the Al atom and Cl to the N atom; GaCl₂ goes to the N atom and Cl to the Al atom. 2 of the lowest paths were then tried in DFT. The record gives one that runs downhill from the gas if there is one, and otherwise the lowest, preferring those without side reactions. Each saddle has a negative curvature in DFT, and was followed down on both sides. A lower path, or another reaction altogether, may exist. Any barrier between the gas and the path's start wasn't searched for in DFT.", "zero_point_terms": "They are harmonic, from the vibrations of 12 atoms at and around the reacting bonds, with all the others held. Each is for r²SCAN+rVV10's own states, and needn't suit a method whose value is between others.", "warnings": "The optimiser's points go through the program's interface for dynamics, which can warn of a trajectory's energy whenever the search jumps to an unrelated structure. A real change of electronic state at a given structure shows against its single point, and is then listed as a doubt."}, "known_errors": ["This sort of step missed our check against measurements. Against 3 measured activation energies of hydrides' and HCl's sticking on Si(001) and Ge(001), with zero-point terms added and the lowest of our mechanisms for each, r²SCAN+rVV10 was off by 0.33 eV on average (98% of their mean size), and too low in each. On the same structures the error was 0.26 eV (77%) in HSE06-D3(BJ), 0.21 eV (62%) in rev-vdW-DF2, 0.19 eV (57%) in RPBE. An apparent activation energy of sticking is only a rough measure of the saddle's energy from the gas.", "In 94 random steps of this kind, a second search with two to four times the tries found a path more than 0.1 eV lower, or one with no barrier, in 6, where barriers averaged 1.0 eV. Six slower ones hadn't ended, and neither search can find a mechanism that wasn't among its routes.", "On our structures, mostly of non-metals, VASP's single points repeated 133 of r²SCAN+rVV10's barriers to 0.008 eV on average (1% of their mean size), and 159 reaction energies to 0.012 eV (1%). A finer k-mesh moved such values by under 0.01 eV on average (under 1%), and by 0.17 eV at most.", "Energies are electronic ones, extrapolated to no smearing, with no zero-point, thermal or entropy terms and no spin–orbit coupling. They hold for this slab and coverage, and the slab's size wasn't varied for this case."], "doubts": ["Some of these results are doubtful; see the notes after them."], "reacting_bonds": {"site_and_mechanism": "GaCl₂ goes to the N atom and Cl to the Al atom", "bonds_to_form": ["Ga113–N14", "Cl114–Al2"], "bonds_to_break": ["Ga113–Cl114"]}, "outcome": "One saddle was found on the path.", "values": [{"quantity": "barrier", "definition": "The energy of the saddle less that of the adsorbed complex. The path itself starts 0.09 eV above the latter, and no barrier between those two was calculated.", "eV": null}, {"quantity": "saddle's energy from the gas", "definition": "The energy of the saddle less that of the reactants apart. It's negative where the saddle lies below the gas's level.", "eV": {"r²SCAN+rVV10": -3.73, "HSE06-D3(BJ)": -4.02, "rev-vdW-DF2": -3.39, "RPBE": -2.33, "ωB97M-V": -3.82}, "agreement": "The slab's 4 methods with dispersion agree on the sign, and span 0.63 eV, or 17% of r²SCAN+rVV10's value. RPBE, without dispersion, has the same sign as r²SCAN+rVV10.", "zero_point_term_to_add_eV": {"r²SCAN+rVV10": 0.01}}, {"quantity": "reverse barrier", "definition": "The energy of the saddle less that of the path's end.", "eV": null}, {"quantity": "adsorption energy", "definition": "The energy of the adsorbed complex less that of the reactants apart. It's negative where the gas binds, before it reacts. Only places near the reacting sites were searched.", "eV": {"r²SCAN+rVV10": -3.98, "HSE06-D3(BJ)": -4.26, "rev-vdW-DF2": -3.64, "RPBE": -2.44, "ωB97M-V": -4.01}, "agreement": "The slab's 4 methods with dispersion agree on the sign, and span 0.62 eV, or 16% of r²SCAN+rVV10's value. RPBE, without dispersion, has the same sign as r²SCAN+rVV10.", "zero_point_term_to_add_eV": {"r²SCAN+rVV10": 0.02}}, {"quantity": "reaction energy", "definition": "The energy of the path's end less that of the reactants apart. It's negative where the step releases energy. The product is the minimum in which this path ends, and may not be the lowest.", "eV": {"r²SCAN+rVV10": -3.78, "HSE06-D3(BJ)": -4.07, "rev-vdW-DF2": -3.46, "RPBE": -2.36, "ωB97M-V": -3.87}, "agreement": "The slab's 4 methods with dispersion agree on the sign, and span 0.61 eV, or 16% of r²SCAN+rVV10's value. RPBE, without dispersion, has the same sign as r²SCAN+rVV10.", "zero_point_term_to_add_eV": {"r²SCAN+rVV10": 0.01}}], "notes": ["No rate is given, since the barrier or the vibrations that were calculated don't support one."], "states": {"about": "All of these are r²SCAN+rVV10's, unless a key names another method. An atom's number is its place in the cell, and a bonded neighbour is any atom within about 1.3 times the sum of the covalent radii, which at a saddle can be a mere contact. Energies count from the surface before the step, with any arriving gas far away. An imaginary wavenumber is from DFT's curvature along a direction that the optimiser's model gave, so its size is a lower limit. A slab's gap and edges are those of the whole thin slab at its k-points, surface states and underside included, so they aren't the material's own. Those points omit Γ, so they can overstate even the slab's gap, and serve only to compare states. Where a molecule has no bound empty level, its LUMO is a state of its box. The dipole is the whole cell's, and is positive where its positive end is on top.", "in_order": [{"state": "the surface before the step", "is": "a minimum", "bonded_neighbours_Å": {"Al2": "N6 1.76, N22 1.84, N23 1.84", "N14": "Al10 1.76, Al19 1.83, Al18 1.83"}, "bader_charges_e": {"Al2": 2.43, "N14": -2.42}, "gap_eV": {"r²SCAN+rVV10": 3.45, "HSE06-D3(BJ)": 4.18}, "band_edges_from_the_vacuum_eV": {"r²SCAN+rVV10": {"highest_filled": -5.82, "lowest_empty": -2.37}, "HSE06-D3(BJ)": {"highest_filled": -6.3, "lowest_empty": -2.12}}, "dipole_e_Å": 0.98}, {"state": "the arriving gas", "is": "a molecule of GaCl₃", "lengths_Å": {"Ga113–Cl114": 2.1}, "bonded_neighbours_Å": {"Ga113": "Cl114 2.10, Cl115 2.10, Cl116 2.10", "Cl114": "Ga113 2.10"}, "bader_charges_e": {"Ga113": 1.61, "Cl114": -0.54}, "homo_lumo_gap_eV": {"r²SCAN+rVV10": 5.66, "HSE06-D3(BJ)": 6.6}}, {"state": "the adsorbed complex", "is": "a minimum off the path, the lowest that was found with the gas whole, which may lie at another site", "energy_eV": -3.98, "lengths_Å": {"Ga113–Cl114": 2.44, "Ga113–Al18": 2.46, "Ga113–N14": 2.01}, "bonded_neighbours_Å": {"N14": "Al10 1.84, Al18 1.87, Al19 1.91, Ga113 2.01", "Al18": "N46 1.81, N14 1.87, N22 1.88, N13 1.90", "Ga113": "N14 2.01, N13 2.06, Cl116 2.32, Cl114 2.44, Cl115 2.46", "Cl114": "Al2 2.34, Ga113 2.44"}, "bader_charges_e": {"N14": -2.26, "Al18": 2.49, "Ga113": 1.64, "Cl114": -0.74, "sum over the atoms from the gas": -0.53}, "gap_eV": {"r²SCAN+rVV10": 2.4, "HSE06-D3(BJ)": 3.25}, "dipole_e_Å": 0.78, "other_bonds_since_the_reactants": "Al1–Cl115, Al10–Cl116 and N13–Ga113 formed"}, {"state": "the path's start", "is": "a minimum", "energy_eV": -3.88, "lengths_Å": {"Ga113–N14": 1.98, "Cl114–Al2": 2.26, "Ga113–Cl114": 2.48}, "other_bonds_since_the_reactants": "Al10–Cl116 and N13–Ga113 formed, and Ga113–Cl116 parted"}, {"state": "the saddle", "is": "a saddle", "energy_eV": -3.73, "lengths_Å": {"Ga113–N14": 1.96, "Cl114–Al2": 2.22, "Ga113–Cl114": 3.51}, "angles_deg": {"Cl114–Ga113–N14": 72, "Ga113–Cl114–Al2": 78}, "imaginary_wavenumber_per_cm": 30, "bonded_neighbours_Å": {"Al2": "N6 1.79, N23 1.90, N22 1.97, Cl114 2.22", "N14": "Al18 1.88, Al10 1.89, Al19 1.94, Ga113 1.96", "Ga113": "N14 1.96, N13 2.02, Cl115 2.14, Cl116 2.33", "Cl114": "Al2 2.22"}, "bader_charges_e": {"Al2": 2.49, "N14": -2.23, "Ga113": 1.63, "Cl114": -0.85, "sum over the atoms from the gas": -0.52}, "gap_eV": {"r²SCAN+rVV10": 2.98, "HSE06-D3(BJ)": 3.74}, "dipole_e_Å": 0.59, "other_bonds_since_the_reactants": "Al10–Cl116 and N13–Ga113 formed"}, {"state": "the path's end", "is": "a minimum", "energy_eV": -3.78, "lengths_Å": {"Ga113–N14": 1.96, "Cl114–Al2": 2.39, "Ga113–Cl114": 3.96}, "bonded_neighbours_Å": {"Al2": "N6 1.79, N23 1.87, N22 1.95, Cl114 2.39", "N14": "Al10 1.88, Al18 1.89, Al19 1.96, Ga113 1.96", "Ga113": "N14 1.96, N13 1.97, Cl115 2.21, Cl116 2.27", "Cl114": "Al2 2.39, Al3 2.49"}, "bader_charges_e": {"Al2": 2.47, "N14": -2.23, "Ga113": 1.62, "Cl114": -0.87, "sum over the atoms from the gas": -0.57}, "gap_eV": {"r²SCAN+rVV10": 2.69, "HSE06-D3(BJ)": 3.53}, "dipole_e_Å": 0.81, "other_bonds_since_the_reactants": "Al1–Cl115, Al3–Cl114, Al10–Cl116 and N13–Ga113 formed"}]}, "structures": {"about": "Positions in Å of the reacting groups and the atoms that hold them, with the vacuum along +z. The slab is periodic in its plane, so two bonded atoms may be printed a cell apart. The minima and saddles are r²SCAN+rVV10's.", "the path's start": "Al1 1.58 2.63 13.52; Al2 4.62 2.58 13.72; Al3 7.74 2.58 13.55; N6 4.65 4.36 13.65; Al10 4.63 -2.55 13.72; N13 1.70 -0.65 13.83; N14 4.54 -0.66 13.77; Al18 3.11 -0.02 12.74; Al19 6.18 -0.04 13.01; N22 3.10 1.86 12.82; N23 6.17 1.84 12.93; Ga113 3.28 -0.45 15.28; Cl114 4.20 1.79 15.80; Cl115 2.20 -0.47 17.14; Cl116 4.14 -2.87 15.84", "the saddle": "Al1 1.59 2.62 13.59; Al2 4.74 2.60 13.79; Al3 7.70 2.57 13.62; N6 4.65 4.39 13.67; Al10 4.60 -2.54 13.68; N13 1.69 -0.70 13.79; N14 4.53 -0.66 13.77; Al18 3.12 0.00 12.72; Al19 6.19 -0.01 13.00; N22 3.14 1.86 12.92; N23 6.19 1.86 12.82; Ga113 3.16 -0.50 15.16; Cl114 5.58 1.98 15.75; Cl115 2.44 0.93 16.58; Cl116 3.63 -2.67 15.89", "the path's end": "Al1 1.62 2.59 13.67; Al2 4.77 2.59 13.73; Al3 7.64 2.56 13.73; N6 4.65 4.38 13.69; Al10 4.60 -2.50 13.66; N13 1.68 -0.69 13.76; N14 4.53 -0.63 13.77; Al18 3.12 0.01 12.68; Al19 6.20 -0.01 12.97; N22 3.15 1.87 12.90; N23 6.20 1.85 12.78; Ga113 3.10 -0.44 15.10; Cl114 6.11 2.08 15.64; Cl115 2.48 1.45 16.08; Cl116 3.47 -2.49 15.99"}, "notes_on_the_results": {"doubts": ["By the path's start, Al10–Cl116 and N13–Ga113 formed, and Ga113–Cl116 parted too. The equation doesn't show that, and the energies include it."]}, "run_times": ["relaxations with the learned potential PET-MAD and D3(BJ) (112 atoms): 51 s on 8 vCPUs (AMD EPYC).", "search for the step's paths with the learned potential PET-MAD and D3(BJ) (116 atoms): 2,995 s on 16 vCPUs (AMD EPYC).", "r²SCAN+rVV10 relaxation in our DFT code, with the learned potential PET-MAD choosing the steps, 4 runs (112 to 116 atoms): 51 to 81 s each on 16 vCPUs (AMD EPYC, Intel Xeon).", "r²SCAN+rVV10 single point in our DFT code, with a search for lower electronic states, 7 runs (112 to 116 atoms): 91 to 182 s each on 16 vCPUs (AMD EPYC, AMD EPYC 9755, Intel Xeon, Intel Xeon 6975P-C).", "r²SCAN+rVV10 relaxation of a molecule in our DFT code, with the learned potential PET-MAD choosing the steps (4 atoms): 15 s on 8 vCPUs (AMD EPYC).", "r²SCAN+rVV10 single point of a molecule in our DFT code, with a search for lower electronic states (4 atoms): 17 s on 8 vCPUs (AMD EPYC).", "r²SCAN+rVV10 search for saddles and their ends in our DFT code, with the learned potential PET-MAD choosing the steps (116 atoms): 1,185 s on 16 vCPUs (Intel Xeon).", "rev-vdW-DF2 single point of a molecule in our DFT code, with a search for lower electronic states (4 atoms): 13 s on 8 vCPUs (AMD EPYC).", "RPBE single point of a molecule in our DFT code, with a search for lower electronic states (4 atoms): 8 s on 8 vCPUs (AMD EPYC).", "HSE06-D3(BJ) single point of a molecule in our DFT code, with a search for lower electronic states (4 atoms): 15 s on 8 vCPUs (AMD EPYC).", "ωB97M-V single point of a molecule in our DFT code, with a search for lower electronic states (4 atoms): 29 s on 8 vCPUs (AMD EPYC).", "rev-vdW-DF2 single point in our DFT code, with a search for lower electronic states (112 atoms): 79 s on 16 vCPUs (AMD EPYC).", "RPBE single point in our DFT code, with a search for lower electronic states (112 atoms): 56 s on 16 vCPUs (AMD EPYC).", "HSE06-D3(BJ) single point in our DFT code, with a search for lower electronic states (112 atoms): 18 s on one H200.", "ωB97M-V single point in our DFT code, with a search for lower electronic states (112 atoms): 44 s on one H200.", "rev-vdW-DF2 single points on 3 structures in our DFT code, with a search for lower electronic states (116 atoms): 576 s on 16 vCPUs (Intel Xeon).", "RPBE single points on 3 structures in our DFT code, with a search for lower electronic states (116 atoms): 142 s on 16 vCPUs (AMD EPYC).", "HSE06-D3(BJ) single points on 3 structures in our DFT code, with a search for lower electronic states (116 atoms): 47 s on one H100.", "ωB97M-V single points on 3 structures in our DFT code, with a search for lower electronic states (116 atoms): 145 s on one H100.", "r²SCAN+rVV10 force constants by finite differences in our DFT code, 4 runs (112 to 116 atoms): 971 to 2,301 s each on 16 vCPUs (AMD EPYC 9755, Intel Xeon).", "r²SCAN+rVV10 force constants by finite differences in our DFT code (4 atoms): 50 s on 8 vCPUs (AMD EPYC)."]}